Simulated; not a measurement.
{"formula": "CaRhAs", "space_group": "I4_1md", "property": "electric field gradients and quadrupole couplings", "method": {"name": "r²SCAN", "program": "dft", "known_error": "In our tests on 74 crystals, 83 quadrupole couplings of various elements lay typically 10% from the measured ones, and within 25% four times in five, though small ones can be far off."}, "notes": ["The gradients are for atoms at rest. Vzz is the tensor's principal value of largest size. A coupling is the size of eQVzz/h, for the isotope's tabulated quadrupole moment Q (Stone, IAEA, INDC(NDS)-0833, 2021)."], "caution": "Some of these results are doubtful; see the notes after them.", "structure": {"cell": {"a": 4.25, "c": 13.856}, "sites": [["Ca", "4a", 0, 0, 0], ["Rh", "4a", 0, 0, 0.4122], ["As", "4a", 0, 0, 0.583]], "relaxed_in": "r²SCAN", "starting_structure": "a calculated one from the Open Quantum Materials Database"}, "values": {"sites": {"Ca": {"Vzz_1e21_V_per_m2": 0.78, "asymmetry": 0.99, "isotope": "43Ca", "quadrupole_coupling_size_MHz": 0.772, "highest_NQR_line_MHz": 0.148}, "Rh": {"Vzz_1e21_V_per_m2": -5.38, "asymmetry": 0.2}, "As": {"Vzz_1e21_V_per_m2": -4.16, "asymmetry": 0.93, "Vzz_axis": "at right angles to c", "isotope": "75As", "quadrupole_coupling_size_MHz": 31.3, "highest_NQR_line_MHz": 17.7}}}, "ground_state": {"method": "r²SCAN", "program": "dft", "energy_above_hull_meV_per_atom": 29, "magnetic_order": "none"}, "notes_on_the_results": {"notes": ["By Löwdin's projections, As's p orbital along the axis of Vzz holds 1.26 electrons, and the two across it 1.26 each on average. These counts move charge from anions to cations, so they compare only between sites with like neighbours, and to about 0.03 electron. In our tests an imbalance of under 0.2 electron followed the gradient poorly.", "At Ca and Rh, a coarser mesh of k-points may change the gradient by up to a quarter, or by 0.04 × 10²¹ V/m² where it is small.", "Where the asymmetry is near 1, Vzz's sign and axis say little.", "The remaining notes are on the crystal's structure and ground state.", "Another structure of this formula, one from Alexandria in space group P-62m, lies 16 meV per atom below the crystal."]}, "run_times": {"this_property": ["r²SCAN single point with electric field gradients (6 atoms, 3,200 k-points): 9 s on 16 vCPUs (AMD EPYC).", "r²SCAN single point with electric field gradients (6 atoms, 1,728 k-points): 72 s on 4 vCPUs (Intel Xeon).", "r²SCAN single point (6 atoms, 800 k-points): 44 s on 4 vCPUs (Intel Xeon).", "Together these used 10 vCPU-minutes."]}}